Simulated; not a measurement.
{"formula": "La2Pd4In3", "space_group": "Cmce", "property": "orbital make-up of the electronic states", "method": {"name": "r²SCAN, with Löwdin's projections of the states", "program": "our DFT code", "known_error": "In our tests on 61 crystals, our DFT code and VASP agreed within 0.05 eV on a centre and 1 point on a share nine times in ten, but another choice of orbitals often changes a share by 10 to 60% of itself, and typically moves a centre by 0.1 eV, or by 0.3 for an early metal's d and 0.7 for a metal's p."}, "notes": ["Our DFT code projects the states on free atoms' orbitals, made orthogonal by Löwdin's method, and our own script averages over energy, so counts and shares are approximate.", "A shell's centre is the mean energy of the middle 80% of its filled states, over all its element's atoms, and its marks are the means around their 10% and 90% points. Its count includes its share of the bonds, so a formally empty shell has one too.", "Energies are from the Fermi level, and states are counted down to −12 eV, or −17 for La 5d, In 5s and In 5p. A shell may have gaps between its marks, so its centre is a mean and needn't be a level. Weight in a distant band can pull a mark far out, and the centre too.", "Densities of states are of both spins, and are converged to about 5%, except beside narrow peaks and in dips. Those at the Fermi level are averaged over about 0.1 eV, so beside a steep edge they take in its tail.", "The rest of the states lies in shells that aren't named, such as most elements' outer s, or in no orbital, as between the atoms. Most metals' empty p shells aren't projected on, so their neighbours' counts and shares take in part of that weight.", "The d shell of La is wide enough to take in part of the neighbours' states, so its weight in the filled states and at the Fermi level can be too high.", "The f shell of La is empty in the free atom, so its count is mixed in from other states, and its weight in the filled states and at the Fermi level depends much on the projection.", "These states are calculated without spin–orbit coupling, which would split In 5p."], "values": {"filled_shells": {"La 5d": {"electrons_per_atom": 2.0, "centre_eV": -2.53, "lower_mark_eV": -5.6, "upper_mark_eV": -0.3}, "La 4f": {"electrons_per_atom": 0.2, "centre_eV": -2.09, "lower_mark_eV": -4.1, "upper_mark_eV": -0.2}, "Pd 4d": {"electrons_per_atom": 9.3, "centre_eV": -3.27, "lower_mark_eV": -4.3, "upper_mark_eV": -2.2}, "In 5s": {"electrons_per_atom": 1.1, "centre_eV": -5.95, "lower_mark_eV": -7.7, "upper_mark_eV": -1.6}, "In 5p": {"electrons_per_atom": 2.1, "centre_eV": -2.64, "lower_mark_eV": -5.5, "upper_mark_eV": -0.4}}, "states_at_the_fermi_level_per_eV_per_atom": 0.63, "mean_states_per_eV_per_atom_in_ranges_from_the_fermi_level": {"−1.5 to 0 eV": 0.47, "−0.3 to 0 eV": 0.59, "0 to 0.3 eV": 0.56, "0 to 1.5 eV": 0.58}, "shares_at_the_fermi_level_percent": {"In 5p": 33, "La 5d": 31, "Pd 4d": 20, "La 4f": 4, "In 5s": 3, "the rest": 10}, "states_at_the_fermi_level_per_eV_per_atom_of_its_element": {"La 5d": 0.87, "La 4f": 0.1, "Pd 4d": 0.28, "In 5s": 0.06, "In 5p": 0.62}}, "structure": {"cell": {"a": 6.12, "b": 17.076, "c": 7.466}, "sites": [["La", "8f", 0, 0.1052, 0.4235], ["Pd", "8e", 0.25, 0.4267, 0.25], ["Pd", "8f", 0, 0.1671, 0.0207], ["In", "4a", 0, 0, 0], ["In", "8e", 0.25, 0.2636, 0.25]], "relaxed_in": "r²SCAN", "starting_structure": "a calculated one from the Alexandria database"}, "ground_state": {"method": "r²SCAN", "program": "our DFT code", "energy_above_hull_meV_per_atom": 34, "magnetic_order": "none"}, "notes_on_the_results": {"notes": ["Within 1.5 eV of the Fermi level the density of states, per eV and atom and averaged over about 0.1 eV, is highest (0.82) at the upper end of that range. Within 1.5 eV of the Fermi level it is lowest (0.37) at −1.15 eV."]}, "run_times": {"this_property": ["Our DFT code, r²SCAN single point with density of states (18 atoms, 180 k-points, 1,296-point k-mesh for the density of states): 60 s on 16 vCPUs (AMD EPYC)."]}}